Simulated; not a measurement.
{"material": "amorphous SiO₂/largely crystalline HfO₂ with an oxide layer of Ta, at 3.6×10¹⁴ cations/cm²", "family": "thinner and thicker dipole layers between amorphous silica and largely crystalline hafnia", "design": {"dopant": "Ta", "codopant": null, "share": 50, "cations": 4}, "added_cations_1e14_per_cm2": {"Ta": 3.63}, "method": "Learned potentials made this structure. NEP89 quenched the two films, and PET-MAD relaxed them, and then, with every mass set to 25 u, melted the middle of the stack at 5000 K, held it at 3200 K for 4.5 ps, cooled it to 1400 K in 9 ps and then to 100 K, and relaxed it. r²SCAN at 500 eV (PAW, Γ point, dipole correction) then relaxed it for up to 12 steps, towards 0.12 eV/Å. Atoms tagged 0 stayed where the potentials put them, and those tagged 2 moved as one body. The undoped stacks' and crystalline oxides' values were calculated beforehand in the DFT code, with the same PAW files. A threshold shift is the vacuum step of a blank, which is the same stack with a layer of HfO₂, less this stack's. The blank's layer has as many cations as this one. What HSE06 adds to the blank is taken from a blank with eight. No cell was tested for whether bonds still join the silica to the hafnia.", "check_against_measurements": "At this dose the method failed its check. With La, Al and Y, mean shifts from the blank were 0.165 V off, where predicting no shift gives 0.166, though the three came out in the measured order. From the stack with no layer, which wasn't the check's zero, they were 0.05 V off. The measured values were interpolated or scaled from other doses, and the other elements and quantities are unchecked at this one. Measured with Ta alone, in other stacks: about +0.1 V from a cap of unknown dose (Sato et al., VLSI Symposium 2008).", "limits": "There is no silicon channel, gate metal or fixed charge, and the layer was put at the interface by hand. The potentials have no explicit long-range electrostatics. PET-MAD's energies favour large dipoles more than r²SCAN's do, so it probably exaggerates differences between layers. The slab's free faces can set its gap. The melt's height is fixed by an assumed volume for each oxide, which the added thickness mostly repeats.", "note": "This is one small glass. Its step scatters from glass to glass by 0.6 to 1.2 V, depending on the layer, so only the mean of many is a prediction. A state's shares are as the DFT code divides it among the atoms, and another division would give other shares.", "zero_of_the_shifts": "The blank only adds HfO₂ to HfO₂, which should shift nothing, yet its vacuum step lies 0.21 ± 0.05 V from that of the stack with no layer, for an unknown cause. So the zero of these shifts is unsure by about that much, and those from the blank were mostly more negative than the measured ones.", "threshold_shift_of_all_cells_V": {"mean": -0.264, "standard_error": 0.068, "cells": 128, "mean_from_the_stack_with_no_layer": -0.051}, "r2SCAN": {"vacuum_step_hafnia_less_silica_eV": -1.411, "slab_gap_eV": 4.335, "highest_filled_state_shares": {"O": 0.95, "Si": 0.01, "Hf": 0.04, "Ta": 0.0}, "lowest_empty_state_shares": {"O": 0.39, "Si": 0.0, "Hf": 0.42, "Ta": 0.19}, "threshold_shift_V": -0.376, "largest_force_left_eV_per_angstrom": 0.083, "dopants": {"Ta": {"effective_coordination_number": 4.91, "oxygen_bond_angstrom": 1.945, "share_of_its_oxygens_on_Si": 0.45, "share_of_its_oxygens_on_Hf": 0.7}}, "Si_O_Si_bridges": 39, "oxygens_on_one_Si": 18, "O_O_bonds": 0}, "structure_from_the_learned_potentials": {"cell_angstrom": [10.5, 10.5, 28.0], "elements": "O O O O O Si Si O Si Si Si Si O O O O O O Si O O O Si O Si Si O Si Si O O O O O O Si O O O O Si O O O O Si Si Si O O O Si Si Si O O O O O O O Si O O O Si O O Si Si O O Hf O O O Hf Hf O O O O Hf O O Hf O O Hf O Hf O O O Hf O O O O O Hf Hf O O O O O O O Hf O O O O O O O Hf Hf Hf Hf O O O O O Hf O O Hf Hf O O Hf Hf O O Hf Hf O Hf Hf O O O O Ta O O O Ta O O Ta O Ta O O", "tags": "00011101110100101100001110110011101000110001010010101100001001111000111112211211212111211122221112222112222221121112112221112222221211211211122111111111111111", "positions_angstrom": [[0.65, 7.372, 8.544], [7.923, 1.244, 8.773], [8.606, 9.774, 5.76], [3.212, 9.396, 9.788], [3.525, 8.378, 12.248], [8.203, 6.577, 9.793], [7.054, 9.508, 6.202], [7.371, 6.442, 11.189], [8.26, 2.773, 9.116], [5.79, 6.261, 11.235], [3.577, 5.791, 7.135], [9.664, 9.472, 15.098], [9.646, 9.429, 8.067], [1.666, 3.479, 5.208], [9.065, 7.902, 10.053], [0.365, 2.667, 7.306], [0.975, 4.857, 10.4], [8.201, 5.138, 14.404], [6.63, 6.561, 6.938], [2.725, 1.775, 6.829], [2.504, 6.864, 6.536], [7.392, 6.573, 8.382], [5.37, 2.532, 15.238], [2.541, 0.928, 11.164], [6.014, 3.492, 11.333], [6.426, 0.661, 8.51], [5.598, 0.17, 9.821], [10.03, 4.233, 10.593], [10.016, 9.482, 6.499], [9.395, 3.806, 5.435], [9.721, 2.838, 9.822], [9.09, 5.257, 9.784], [8.579, 9.601, 13.968], [0.58, 0.2, 6.316], [2.996, 3.391, 10.131], [1.262, 1.297, 7.319], [8.175, 3.65, 7.748], [7.003, 2.709, 5.509], [4.85, 2.372, 11.541], [5.304, 7.546, 10.332], [0.353, 3.848, 6.159], [1.536, 0.612, 8.748], [5.041, 6.431, 7.226], [0.419, 0.03, 14.878], [3.737, 4.37, 6.389], [1.574, 0.214, 16.002], [5.783, 1.675, 5.818], [3.136, 2.977, 5.824], [9.653, 4.014, 12.153], [4.432, 2.27, 5.091], [7.151, 3.092, 10.27], [7.929, 3.869, 6.162], [3.476, 6.805, 12.531], [1.958, 10.35, 10.069], [6.676, 9.743, 7.775], [6.801, 7.912, 6.033], [5.627, 1.62, 7.452], [6.175, 0.134, 5.376], [4.522, 3.894, 14.719], [0.434, 5.36, 6.776], [0.163, 8.031, 6.083], [10.298, 8.563, 9.274], [0.66, 9.408, 10.372], [5.279, 1.332, 14.242], [2.702, 6.126, 13.774], [0.928, 6.899, 6.989], [2.892, 5.455, 8.566], [7.207, 5.324, 6.051], [3.221, 2.396, 11.385], [2.538, 4.949, 10.05], [3.07, 5.99, 11.179], [1.477, 9.381, 16.96], [7.024, 2.935, 17.616], [1.546, 0.14, 20.896], [10.291, 8.245, 22.906], [6.703, 4.302, 19.04], [2.615, 4.193, 14.232], [3.294, 1.557, 21.38], [6.007, 5.125, 16.74], [10.268, 1.218, 19.343], [6.795, 0.187, 22.851], [8.55, 7.188, 17.375], [10.292, 6.805, 21.383], [6.641, 7.248, 15.19], [6.909, 3.113, 15.36], [8.368, 5.682, 18.798], [5.042, 7.92, 21.093], [3.262, 9.495, 18.976], [1.484, 10.486, 18.855], [2.891, 1.577, 19.096], [5.043, 9.393, 22.481], [8.554, 5.391, 20.897], [3.293, 0.188, 22.852], [8.54, 7.917, 21.095], [2.91, 2.546, 17.393], [10.318, 8.004, 15.395], [6.697, 6.825, 19.332], [6.789, 8.246, 22.909], [5.043, 2.671, 21.089], [6.794, 5.436, 22.852], [5.043, 4.143, 22.48], [10.248, 2.96, 16.808], [6.457, 9.888, 15.663], [10.296, 5.436, 22.856], [3.293, 5.438, 22.854], [3.294, 8.247, 22.907], [8.554, 0.14, 20.897], [1.545, 5.39, 20.897], [10.295, 0.185, 22.854], [6.33, 5.343, 14.746], [5.027, 2.381, 16.857], [8.544, 2.668, 21.094], [10.284, 6.397, 19.199], [10.28, 9.169, 18.82], [1.77, 3.529, 15.838], [1.542, 7.918, 21.096], [9.843, 3.035, 14.867], [1.776, 5.472, 18.75], [3.292, 6.808, 21.382], [6.791, 6.807, 21.383], [1.544, 9.393, 22.482], [3.496, 6.73, 19.287], [3.526, 4.397, 18.145], [1.026, 3.731, 18.226], [5.048, 0.144, 20.896], [10.295, 2.996, 22.904], [8.544, 9.392, 22.482], [6.792, 2.997, 22.905], [1.546, 2.668, 21.092], [1.546, 4.142, 22.481], [8.591, 0.241, 18.642], [3.296, 2.996, 22.906], [6.849, 9.467, 18.444], [5.156, 5.601, 18.498], [6.792, 1.558, 21.381], [8.788, 4.208, 17.513], [8.658, 1.693, 17.175], [8.547, 4.142, 22.481], [5.0, 8.798, 19.127], [2.981, 0.941, 15.867], [6.839, 0.119, 13.762], [10.295, 1.555, 21.38], [5.044, 5.393, 20.895], [0.985, 1.295, 17.159], [5.875, 9.708, 12.322], [1.306, 6.629, 17.215], [6.928, 8.419, 16.628], [5.364, 4.832, 10.627], [7.06, 1.563, 19.143], [7.936, 1.686, 13.166], [10.43, 7.902, 17.325], [2.509, 3.037, 12.693], [5.259, 7.703, 17.448], [8.543, 3.425, 13.585], [6.635, 3.994, 12.753], [4.773, 9.244, 10.88], [8.932, 9.58, 16.639], [5.125, 6.362, 12.756]]}, "structure_after_r2SCAN": {"cell_angstrom": [10.5, 10.5, 28.0], "elements": "O O O O O Si Si O Si Si Si Si O O O O O O Si O O O Si O Si Si O Si Si O O O O O O Si O O O O Si O O O O Si Si Si O O O Si Si Si O O O O O O O Si O O O Si O O Si Si O O Hf O O O Hf Hf O O O O Hf O O Hf O O Hf O Hf O O O Hf O O O O O Hf Hf O O O O O O O Hf O O O O O O O Hf Hf Hf Hf O O O O O Hf O O Hf Hf O O Hf Hf O O Hf Hf O Hf Hf O O O O Ta O O O Ta O O Ta O Ta O O", "tags": "00011101110100101100001110110011101000110001010010101100001001111000111112211211212111211122221112222112222221121112112221112222221211211211122111111111111111", "positions_angstrom": [[0.65, 7.372, 8.544], [7.923, 1.244, 8.773], [8.606, 9.774, 5.76], [3.206, 9.35, 9.662], [3.455, 8.429, 12.167], [8.208, 6.601, 9.784], [7.054, 9.508, 6.202], [7.351, 6.468, 11.16], [8.257, 2.774, 9.109], [5.769, 6.312, 11.166], [3.577, 5.791, 7.135], [9.671, 9.647, 14.94], [9.646, 9.429, 8.067], [1.666, 3.479, 5.208], [9.06, 7.931, 10.054], [0.365, 2.667, 7.306], [0.985, 4.84, 10.388], [8.178, 5.297, 14.304], [6.63, 6.561, 6.938], [2.725, 1.775, 6.829], [2.504, 6.864, 6.536], [7.392, 6.573, 8.382], [5.364, 2.683, 15.118], [2.666, 0.864, 11.122], [6.005, 3.567, 11.276], [6.426, 0.661, 8.51], [5.575, 0.22, 9.809], [10.025, 4.26, 10.566], [10.016, 9.482, 6.499], [9.395, 3.806, 5.435], [9.711, 2.855, 9.82], [9.113, 5.298, 9.756], [8.571, 9.747, 13.821], [0.58, 0.2, 6.316], [2.994, 3.364, 10.082], [1.262, 1.297, 7.319], [8.175, 3.65, 7.748], [7.003, 2.709, 5.509], [4.871, 2.426, 11.505], [5.296, 7.6, 10.274], [0.353, 3.848, 6.159], [1.536, 0.612, 8.748], [5.041, 6.431, 7.226], [0.424, 0.207, 14.726], [3.737, 4.37, 6.389], [1.584, 0.396, 15.843], [5.783, 1.675, 5.818], [3.136, 2.977, 5.824], [9.636, 4.098, 12.124], [4.432, 2.27, 5.091], [7.139, 3.139, 10.23], [7.929, 3.869, 6.162], [3.436, 6.864, 12.47], [1.989, 10.318, 10.032], [6.676, 9.743, 7.775], [6.801, 7.912, 6.033], [5.627, 1.62, 7.452], [6.175, 0.134, 5.376], [4.489, 4.02, 14.602], [0.434, 5.36, 6.776], [0.163, 8.031, 6.083], [10.305, 8.568, 9.274], [0.683, 9.402, 10.369], [5.28, 1.475, 14.129], [2.674, 6.214, 13.727], [0.928, 6.899, 6.989], [2.892, 5.455, 8.566], [7.207, 5.324, 6.051], [3.248, 2.383, 11.343], [2.541, 4.926, 10.032], [3.062, 5.982, 11.157], [1.482, 9.561, 16.802], [7.02, 3.111, 17.5], [1.546, 0.341, 20.742], [10.29, 8.446, 22.752], [6.684, 4.508, 18.887], [2.584, 4.271, 14.11], [3.293, 1.757, 21.226], [5.985, 5.324, 16.576], [10.262, 1.433, 19.176], [6.794, 0.387, 22.697], [8.552, 7.382, 17.224], [10.291, 7.006, 21.229], [6.662, 7.439, 15.034], [6.904, 3.262, 15.239], [8.364, 5.885, 18.648], [5.041, 8.12, 20.938], [3.258, 9.688, 18.84], [1.476, 10.667, 18.706], [2.892, 1.763, 18.952], [5.042, 9.594, 22.327], [8.553, 5.592, 20.743], [3.292, 0.388, 22.698], [8.539, 8.118, 20.941], [2.92, 2.742, 17.27], [10.324, 8.178, 15.234], [6.693, 7.025, 19.175], [6.788, 8.446, 22.755], [5.042, 2.872, 20.935], [6.794, 5.636, 22.698], [5.042, 4.343, 22.326], [10.246, 3.12, 16.746], [6.468, 10.083, 15.557], [10.295, 5.637, 22.702], [3.292, 5.638, 22.7], [3.293, 8.448, 22.753], [8.553, 0.34, 20.743], [1.544, 5.59, 20.743], [10.294, 0.386, 22.7], [6.311, 5.535, 14.593], [5.033, 2.555, 16.74], [8.543, 2.869, 20.94], [10.284, 6.604, 19.039], [10.284, 9.357, 18.667], [1.744, 3.7, 15.733], [1.542, 8.119, 20.942], [9.816, 3.155, 14.812], [1.785, 5.668, 18.603], [3.291, 7.008, 21.227], [6.79, 7.007, 21.229], [1.543, 9.593, 22.328], [3.506, 6.936, 19.129], [3.526, 4.593, 17.998], [1.047, 3.917, 18.118], [5.047, 0.344, 20.742], [10.294, 3.196, 22.75], [8.543, 9.592, 22.328], [6.791, 3.198, 22.751], [1.545, 2.869, 20.938], [1.545, 4.342, 22.327], [8.586, 0.417, 18.503], [3.295, 3.197, 22.752], [6.862, 9.644, 18.306], [5.151, 5.798, 18.329], [6.792, 1.759, 21.227], [8.783, 4.384, 17.405], [8.636, 1.862, 17.05], [8.546, 4.342, 22.327], [4.994, 8.985, 18.97], [2.982, 1.147, 15.711], [6.811, 0.241, 13.645], [10.294, 1.756, 21.226], [5.044, 5.593, 20.741], [0.996, 1.46, 17.019], [5.822, 9.732, 12.287], [1.32, 6.811, 17.059], [6.944, 8.586, 16.484], [5.339, 4.888, 10.548], [7.053, 1.748, 19.017], [7.9, 1.82, 13.064], [10.448, 8.091, 17.162], [2.504, 3.027, 12.628], [5.262, 7.905, 17.283], [8.504, 3.54, 13.55], [6.609, 4.123, 12.678], [4.73, 9.282, 10.832], [8.957, 9.766, 16.482], [5.095, 6.443, 12.684]]}, "run_times": ["melt and quench of 2 cells with the learned potential PET-MAD, 64 runs (158 atoms): 1,997 to 5,531 s each on 4 vCPUs (AMD EPYC, Intel Xeon).", "r²SCAN relaxation, 128 runs (158 atoms): 118 to 1,079 s each on 16 vCPUs (AMD EPYC, Intel Xeon).", "HSE06 single point, 4 runs (158 atoms): 459 to 984 s each on 16 vCPUs (AMD EPYC, Intel Xeon)."]}